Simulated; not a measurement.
{"formula": "Mg3Nb2O8", "space_group": "Cmce", "property": "point defect", "of": {"defect": "interstitial Nb"}, "method": {"name": "HSE06 supercell at one k-point, with the atoms held where r²SCAN left them after a search in PBEsol, and corrected for its size", "program": "VASP 6.6.1, with our DFT code for the band gap and the permittivities, and pydefect 0.10.1 for the correction"}, "notes": ["Charges from +5 to −3 were calculated, in a supercell of 78 atoms whose images lie 10.5 Å apart. There, at one mean-value k-point, away from Γ, VASP relaxed 24 defect structures with PBEsol, and then, with r²SCAN, the best at each charge that the defect held. A relaxation stops, often at its first step in the second functional, once it is predicted to gain under 4 meV more in the first or 8 meV in the second, and that gain is counted. One that runs out of steps may have up to 50 meV left. The size correction (after Kumagai and Oba) uses a static permittivity of 8.1 to 9.1 by axis.", "Each charge's spin was chosen at a k-point that splits degenerate levels, and in PBEsol unless another came close there, so a higher one may be the true one. Only its likeliest places were calculated, so a lower one may have been missed. Only the nearest neighbours are listed, so longer bonds may be left out.", "The remaining notes are on the crystal's structure and ground state.", "In a wide-gap oxide of Ti, V, Nb, Ta, Mo or W, the gap in r²SCAN is typically 0 to 15% below the measured edge of absorption, by our tests."], "caution": "Some of these results are doubtful; see the notes after them.", "values": {"host_band_gap_eV": 6.11, "stable_charges": null, "transition_levels": [{"charges": "+5/+4", "above_valence_band_eV": 2.32, "below_conduction_band_eV": 3.79}, {"charges": "+4/+2", "above_valence_band_eV": null, "below_conduction_band_eV": null}, {"charges": "+2/+1", "above_valence_band_eV": 3.84, "below_conduction_band_eV": 2.27}, {"charges": "+1/0", "above_valence_band_eV": 4.87, "below_conduction_band_eV": 1.25}, {"charges": "0/-1", "above_valence_band_eV": 5.14, "below_conduction_band_eV": 0.97}, {"charges": "-1/-2", "above_valence_band_eV": 5.39, "below_conduction_band_eV": 0.72}, {"charges": "-2/-3", "above_valence_band_eV": 5.78, "below_conduction_band_eV": 0.33}]}, "structure": {"cell": {"a": 6.124, "b": 11.861, "c": 8.574}, "sites": [["Mg", "4a", 0, 0, 0], ["Mg", "8e", 0.25, 0.1305, 0.25], ["Nb", "8f", 0, 0.1246, 0.6176], ["O", "8f", 0, 0.0012, 0.2423], ["O", "8f", 0, 0.2434, 0.2322], ["O", "16g", 0.2418, 0.1162, 0.4917]], "relaxed_in": "r²SCAN", "starting_structure": "a guess, made by putting other elements into another crystal's structure, and relaxing or resizing it with learned potentials"}, "ground_state": {"method": "r²SCAN", "program": "our DFT code", "energy_above_hull_meV_per_atom": 46, "magnetic_order": "none"}, "notes_on_the_results": {"notes": ["VASP then ran HSE06 on nine of the defect's structures and on the perfect cell, with the atoms held. Those are the states that were stable in r²SCAN or might become so, with any other spin that lay lowest in PBEsol but that neither of the two could hold, and the hybrid hasn't tested any other charge. The valence-band top is the perfect cell's highest level, moved by r²SCAN's step from its k-point to the true top, and the gap of 6.1 eV is HSE06's by our DFT code.", "The study in r²SCAN has these doubts. The closed shell at a charge of +3 came out unstable beside a stable open one, from whose structure it wasn't started. So a lower form or spin of it may have been missed, and its energy and levels aren't settled. The hybrid ran only on its structures, so a level beside a charge of +3 isn't settled here either.", "As the Fermi level rises through the gap, the defect's charge seems to go from +5 to +4, then +2, then +1, then 0, then −1, then −2, then −3. (+5/+4) lies 2.32 eV above the valence-band top and 3.79 eV below the conduction-band bottom. (+4/+2) isn't settled, and came out 3.80 eV above the valence-band top and 2.31 eV below the conduction-band bottom. It takes more than one electron at once (negative U), and there the charge +3 lies 0.88 eV higher. (+2/+1) lies 3.84 eV above the valence-band top and 2.27 eV below the conduction-band bottom. (+1/0) lies 4.87 eV above the valence-band top and 1.25 eV below the conduction-band bottom. (0/−1) lies 5.14 eV above the valence-band top and 0.97 eV below the conduction-band bottom. (−1/−2) lies 5.39 eV above the valence-band top and 0.72 eV below the conduction-band bottom. (−2/−3) lies 5.78 eV above the valence-band top and 0.33 eV below the conduction-band bottom.", "Counting from the valence-band top, the study from r²SCAN's energies, in the same gap, has (+5/+4) at 2.24 eV; (+4/+2) at 3.83 eV; (+2/+1) at 3.89 eV; (+1/0) at 4.71 eV; (0/−1) at 5.11 eV; (−1/−2) at 5.43 eV; (−2/−3) at 5.73 eV. Not all of that study's levels are settled.", "At a charge of +2, with one unpaired electron and 58% of the atoms' spin on one Nb, it has 5 O at 1.85 to 2.20 Å, and one Nb atom has moved 1.3 Å away from it. At a charge of +4, with one unpaired electron and 86% of the atoms' spin on three Nb, it has 6 O at 1.92 to 2.24 Å, and 2 Nb atoms have moved 1.5 Å away from it. At a charge of +1, it has 6 O at 1.87 to 2.27 Å, and one Nb atom has moved 1.2 Å away from it. At a charge of +5, it has 6 O at 1.88 to 2.24 Å, and 2 Nb atoms have moved 1.6 Å away from it. At a charge of 0, with one unpaired electron and 63% of the atoms' spin on two Nb, it has 6 O at 1.93 to 2.22 Å, and one Nb atom has moved 1.1 Å away from it.", "Where Nb has a partly filled d or f shell, its levels are less sure, since its structures and spins come from semilocal functionals, and a hybrid too can misplace such a shell. At a charge of +5 the correction for the cell's size is 5.1 eV. It takes the charge as a point, and hasn't been tested here at so high a charge, so what rests on that state is less sure than usual.", "In the study in r²SCAN, the last electron at a charge of −1, −2 and −3 is bound hardly more deeply, if at all, than one that traps itself in the perfect crystal, which gains 0.91 eV with its self-interaction avoided. So it may belong or pass to the host, and those charges may not be stable. In such a compound of Nb, HSE06's gap may be too wide as well as too narrow, and the levels' depths err with it."], "on_the_method": {"known_error": "This sort of defect wasn't checked systematically, but donors' levels deeper than 0.1 eV were 0.3 eV from measured ones on average, and anion vacancies' 0.5 eV."}}, "run_times": {"this_property": ["Our DFT code, r²SCAN single point (26 atoms, 45 k-points): 11 s on 4 vCPUs (Intel Xeon).", "Our DFT code, HSE06 single point with band energies (26 atoms, 3×3×3 k-mesh, bands at 4 k-points): 2.0 min on 16 vCPUs (Intel Xeon).", "Our DFT code, r²SCAN single point with band energies (26 atoms, 90 k-points, bands at 4 k-points): 23 s on 4 vCPUs (Intel Xeon).", "Our DFT code, r²SCAN DFPT Γ-point phonons, permittivity and Born charges with their ground state (26 atoms, 45 k-points, further k-points of its own for the field's response): 55 s on 16 vCPUs (AMD EPYC).", "pydefect, finite-size charge corrections, 37 runs: 2 to 3 s each on 4 vCPUs, summing to 85 s.", "Its runs, timed or not, include those on the perfect crystal, and the semilocal search for the defect's structures."]}}